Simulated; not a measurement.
{"formula": "Sr2InTaO6", "space_group": "Fm-3m", "property": "large polarons", "method": {"name": "r²SCAN, by Fröhlich's model and Feynman's solution of it, from the band masses, the Born charges and the vibrations at Γ", "program": "dft", "known_error": "In our tests on six simple semiconductors and halides, the electrons' coupling lay within 20% of the value that follows from measurements in five (listed by Devreese, arXiv:cond-mat/0004497) and was half of it in CuCl (whose measured phonon we took from memory), and holes, edges of d or f bands and compounds of Pb, Bi or Po weren't tested."}, "notes": ["Spin–orbit coupling is left out. Where an edge is made of the levels of In or Ta, other than s levels, it can change that carrier's mass severalfold, and the other values change with the mass.", "Masses are in electron masses, at the polar phonons' energy from each band edge, and α is the Fröhlich coupling. The model leaves out short-range forces, which can trap a carrier whatever its α.", "The remaining notes are on the crystal's structure and ground state.", "In a wide-gap oxide of Ti, V, Nb, Ta, Mo or W, the gap in r²SCAN is typically 0 to 15% below the measured edge of absorption, by our tests.", "With spin–orbit coupling a gap in r²SCAN is usually too narrow, so it needn't be nearer the real one than the gap without."], "caution": "Some of these results are doubtful; see the notes after them.", "structure": {"cell": {"a": 8.174}, "sites": [["Sr", "8c", 0.25, 0.25, 0.25], ["In", "4a", 0, 0, 0], ["Ta", "4b", 0.5, 0.5, 0.5], ["O", "24e", 0.2589, 0, 0]], "relaxed_in": "r²SCAN", "starting_structure": "a calculated one from the Materials Project"}, "values": {"electron_frohlich_coupling": null, "electron_polaron_binding_meV": null, "electron_polaron_mass_m_e": null, "hole_frohlich_coupling": null, "hole_polaron_binding_meV": null, "hole_polaron_mass_m_e": null, "mean_longitudinal_polar_phonon_meV": null}, "ground_state": {"method": "r²SCAN", "program": "dft", "energy_above_hull_meV_per_atom": 38, "magnetic_order": "none"}, "notes_on_the_results": {"notes": ["A vibration at Γ is imaginary, at 168i cm⁻¹, so the crystal would distort. That vibration's kinetic energy is 100% O.", "ε∞ is 4.05. What follows is for the undistorted crystal, and leaves out any vibration that stays imaginary with the long wave's own field. By the others, 1/ε∞ − 1/ε₀, as a mean over directions, is 0.236. The longitudinal polar modes that screen most lie between 16 and 97 meV. One mean stands for them only roughly. Of all this, only ε∞ counts as a value.", "Electrons, at Γ: the conductivity mass is 3.0, and α uses ⟨√m⟩² = 2.7, over 3 bands. Summed over the polar modes, α is 6.49, and with a mean phonon of 54 meV the length √(ħ/2mω) is 5.1 Å. The polaron is bound by 398 meV, and its mass is 34. The bands' mixing, which is left out, would make the polaron heavier. By direction and band, the masses run from about 1.2 to 16 or more, so one mass stands for them only roughly. The polaron's binding and mass are unsure, since so strongly coupled a carrier may well trap itself and hop, which a large polaron's model doesn't describe. None of these numbers for the electrons counts as a value, since the crystal would distort.", "Holes, at Γ: the conductivity mass is 1.9, and α uses ⟨√m⟩² = 1.8, over 3 bands. Summed over the polar modes, α is 5.34, and with a mean phonon of 54 meV the length √(ħ/2mω) is 6.2 Å. The polaron is bound by 312 meV, and its mass is 10. With the band's anisotropy, the coupling is taken to add to the polaron's mass as α = 5.56 would in a round band. The bands' mixing, which is left out, would make the polaron heavier. By direction and band, the masses run from about 0.91 to 12 or more, so one mass stands for them only roughly. The polaron's mass is unsure, since at so strong a coupling it rises steeply with any error in α, and the carrier may trap itself. None of these numbers for the holes counts as a value, since the crystal would distort.", "The remaining notes are on the crystal's structure and ground state.", "The crystal lies 38 meV per atom above another structure of this formula, a measured one (COD 1544359) in space group P2_1/c."]}, "run_times": {"this_property": ["r²SCAN DFPT Γ-point phonons, permittivity and Born charges with their ground state (10 atoms, 4×4×4 k-mesh, further k-points of its own for the field's response): 38 s on 4 vCPUs (AMD EPYC).", "r²SCAN single point with band energies, 2 runs (10 atoms, 4×4×4 k-mesh): 5 s (bands at 3 k-points) and 10 s (bands at 49 k-points) on 4 vCPUs (AMD EPYC).", "Together these used 3.5 vCPU-minutes."]}}